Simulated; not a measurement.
{"formula": "Ni2ZrSn", "space_group": "Fm-3m", "property": "relaxed structure and ground state", "method": {"name": "rVV10", "program": "VASP 6.6.1", "in_general": "The crystal is relaxed with density functional theory in VASP, a plane-wave PAW code, using rVV10, a nonlocal van der Waals functional, with spin. DFT starts from a learned potential's guess (PET-MAD or PET-OMat) where that lies near the starting structure, and from the starting structure too where the guess goes far. A few collinear magnetic orders are tried wherever a moment survives, and the relaxation keeps the starting symmetry unless such an order lowers it. All this is at 0 K, for perfectly ordered crystals, without zero-point energy, spin–orbit coupling or a Hubbard U. VASP gives the energies, forces and stresses, and our own optimiser moves the atoms and the cell, with the stress corrected for the finite cutoff."}, "structure": {"cell": {"a": 6.351}, "sites": [["Ni", "8c", 0.25, 0.25, 0.25], ["Zr", "4a", 0, 0, 0], ["Sn", "4b", 0.5, 0.5, 0.5]], "relaxed_in": "rVV10", "starting_structure": "a measured one from the Crystallography Open Database", "before_relaxation": {"space_group": "Fm-3m", "cell": {"a": 6.276}, "sites": [["Ni", "8c", 0.25, 0.25, 0.25], ["Zr", "4a", 0, 0, 0], ["Sn", "4b", 0.5, 0.5, 0.5]]}}, "values": {"volume_Å3_per_atom": 16.01, "density_g_per_cm3": 8.49, "formation_energy_eV_per_atom": -0.464, "band_gap_eV": 0.0, "magnetic_order": "none"}, "measured": ["Measured at an unlisted temperature: a = 6.276 Å (Journal of Magnetism and Magnetic Materials 30, 374, 1983; COD 1539558). The relaxed volume is 3.6% larger."], "notes_on_the_results": {"notes": ["Relaxed Ni₂ZrSn: space group Fm-3m, 4 atoms in the primitive cell, 16.01 Å³ per atom, 8.49 g/cm³", "Neighbours: Ni has 4 Sn at 2.75 Å, 4 Zr at 2.75 Å and 6 Ni at 3.18 Å. Zr has 8 Ni at 2.75 Å and 6 Sn at 3.18 Å. Sn has 8 Ni at 2.75 Å and 6 Zr at 3.18 Å.", "Formation energy: −0.464 eV per atom, from ferromagnetic fcc Ni (space group Fm-3m), hcp Zr (space group P6_3/mmc) and grey Sn (space group Fd-3m).", "Magnetism: no moments. No lower state came from starting with parallel spins.", "Band gap (rVV10): none, so it is a metal. The density of states at the Fermi level, averaged over about 0.1 eV, is 0.57 per eV per atom."]}, "run_times": {"this_calculation": ["VASP, rVV10 single point, 4 runs (4 atoms, light settings): from 31 s (4×4×4 k-mesh, spin-polarised) to 47 s (7×7×7 k-mesh, spin-polarised) on 16 vCPUs, summing to 2.6 min.", "The learned potential PET-OMat, finite-difference Hessian to precondition DFT's relaxation, 2 runs (4 atoms): 9 to 10 s each on 4 vCPUs (Intel Xeon).", "VASP, rVV10 relaxation, 2 runs (4 atoms, 3 steps): 2.0 min (7×7×7 k-mesh) and 3.1 min (12×12×12 k-mesh) on 16 vCPUs.", "VASP, rVV10 single point with band energies (4 atoms, 9×9×9 k-mesh, bands at 72 k-points): 49 s on 16 vCPUs (Intel Xeon).", "Together these used 2.3 vCPU-hours."]}}